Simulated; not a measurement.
{"material": "amorphous SiO₂/largely crystalline HfO₂ with an oxide layer of 50% Hg and 50% Sc", "family": "dipole layers between amorphous silica and largely crystalline hafnia", "design": {"dopant": "Sc", "codopant": "Hg", "share": 50}, "added_cations_1e14_per_cm2": {"Hg": 3.63, "Sc": 3.63}, "method": "Learned potentials made this structure. NEP89 quenched the two films, and PET-MAD relaxed them, and then, with every mass set to 25 u, melted the middle of the stack at 5000 K, held it at 3200 K for 4.5 ps, cooled it to 1400 K in 9 ps and then to 100 K, and relaxed it. r²SCAN at 500 eV (PAW, Γ point, dipole correction) then relaxed it for up to 12 steps, towards 0.12 eV/Å. Atoms tagged 0 stayed where the potentials put them, and those tagged 2 moved as one body. The undoped stacks' and crystalline oxides' values were calculated beforehand in the DFT code, with the same PAW files. A threshold shift is the vacuum step of a blank, which is the same stack with a layer of HfO₂, less this stack's.", "check_against_measurements": "This method missed its check: for six elements, differences between mean shifts were 0.32 V off, where 0.25 was allowed and predicting no change gives 0.44. That supports a large change's direction, and not its size. The other quantities are unchecked. No measured shift was compared for Hg. Measured with Sc alone, in other stacks: −0.05 V for a whole film of its oxide, with fixed charge taken out (Adachi et al., ECS Transactions 11(4), 157, 2007).", "limits": "There is no silicon channel, gate metal or fixed charge, and the layer was put at the interface by hand. The potentials have no explicit long-range electrostatics. PET-MAD's energies favour large dipoles more than r²SCAN's do, so it probably exaggerates differences between layers. The slab's free faces can set its gap. The melt's height is fixed by an assumed volume for each oxide, which the added thickness mostly repeats.", "note": "This is one small glass. Its step scatters from glass to glass by 0.6 to 1.2 V, depending on the layer, so only the mean of many is a prediction. A state's shares are as the DFT code divides it among the atoms, and another division would give other shares.", "zero_of_the_shifts": "The blank only adds HfO₂ to HfO₂, which should shift nothing, yet its vacuum step lies 0.26 ± 0.05 V from that of the stack with no layer, for an unknown cause. So the zero of these shifts is unsure by about that much, and those from the blank were mostly more negative than the measured ones.", "r2SCAN": {"vacuum_step_hafnia_less_silica_eV": -1.589, "slab_gap_eV": 1.277, "highest_filled_state_shares": {"Si": 0.02, "O": 0.94, "Hf": 0.0, "Hg": 0.02, "Sc": 0.01}, "lowest_empty_state_shares": {"Si": 0.01, "O": 0.48, "Hf": 0.03, "Hg": 0.48, "Sc": 0.0}, "threshold_shift_V": 0.193, "largest_force_left_eV_per_angstrom": 0.744, "dopants": {"Hg": {"effective_coordination_number": 2.39, "oxygen_bond_angstrom": 2.121, "share_of_its_oxygens_on_Si": 0.3, "share_of_its_oxygens_on_Hf": 0.7}, "Sc": {"effective_coordination_number": 4.82, "oxygen_bond_angstrom": 2.086, "share_of_its_oxygens_on_Si": 0.35, "share_of_its_oxygens_on_Hf": 0.59}}, "Si_O_Si_bridges": 44, "oxygens_on_one_Si": 8, "O_O_bonds": 0}, "structure_from_the_learned_potentials": {"cell_angstrom": [10.5, 10.5, 29.0], "elements": "Si O O Si O O O O O O O O O O Si O O O O Si O Si O Si O O O Si O O Si O Si Si O O O O O Si O O Si Si Si Si Si O O O O O O Si Si O O O Si Si Si Si O O O O O O Si Si O O O O Hf O O Hf Hf O O Hf O O O O O Hf Hf O O Hf Hf O O Hf O O O O O Hf O O O Hf Hf Hf O O Hf O O O Hf O O O O O O O O Hf O Hf Hf Hf Hf O O O O O O O O Hf Hf Hf Hf O O O O Hg O Sc O Sc Sc Hg O Hg O Sc O O Hg O O O", "tags": "100111110011010010000000101011011001100100010100000110010011110011111001221221222221111112221121211121212221121212221122112211212111221212221111111111111111111111", "positions_angstrom": [[5.758, 5.347, 9.98], [6.033, 1.217, 6.361], [3.886, 8.082, 8.677], [1.983, 2.559, 11.366], [0.678, 1.663, 11.669], [0.95, 6.676, 11.882], [10.15, 0.256, 9.863], [7.36, 5.389, 10.276], [4.447, 2.524, 8.087], [1.002, 2.716, 5.324], [3.612, 4.493, 15.131], [5.85, 1.422, 11.647], [8.086, 0.843, 8.047], [1.503, 7.967, 9.795], [3.244, 1.565, 8.617], [6.092, 9.52, 7.893], [1.599, 4.128, 11.396], [9.304, 9.105, 8.096], [6.905, 5.936, 6.089], [1.547, 9.244, 5.928], [5.449, 5.414, 8.34], [9.769, 4.477, 8.557], [0.288, 3.91, 7.456], [2.596, 6.413, 6.051], [3.037, 2.218, 12.512], [10.462, 9.365, 5.649], [7.779, 9.878, 10.299], [6.982, 0.121, 7.063], [5.886, 8.466, 12.607], [5.244, 3.991, 10.771], [2.14, 1.703, 5.939], [9.554, 4.88, 11.796], [4.816, 8.072, 11.44], [4.805, 9.402, 8.864], [7.857, 9.764, 5.995], [8.982, 3.494, 9.585], [3.234, 7.988, 11.823], [8.753, 5.523, 7.866], [1.642, 5.239, 5.453], [4.569, 3.247, 14.848], [5.622, 3.816, 6.188], [9.032, 7.354, 6.032], [8.516, 5.862, 6.302], [5.898, 2.99, 11.944], [4.952, 2.414, 6.537], [10.467, 0.219, 11.455], [9.152, 8.893, 6.46], [4.192, 6.049, 6.031], [2.104, 0.169, 5.387], [2.278, 7.878, 5.346], [9.487, 4.816, 5.441], [2.689, 2.083, 10.004], [0.921, 9.424, 11.841], [5.515, 5.344, 6.704], [2.284, 7.912, 8.428], [5.129, 9.338, 10.437], [2.138, 6.531, 7.606], [2.01, 1.713, 7.575], [8.787, 10.272, 9.127], [1.675, 8.055, 11.392], [0.492, 5.293, 11.154], [8.341, 4.259, 10.914], [3.814, 0.082, 8.455], [1.738, 9.137, 7.531], [0.223, 5.388, 9.556], [7.515, 3.325, 11.907], [5.148, 6.652, 10.719], [1.459, 0.858, 14.255], [2.952, 1.051, 13.651], [0.465, 4.179, 5.866], [3.65, 2.209, 5.589], [3.686, 10.202, 13.325], [7.333, 10.051, 23.61], [2.085, 3.04, 23.627], [5.012, 9.794, 18.211], [2.086, 10.044, 23.615], [4.529, 6.537, 23.676], [2.354, 8.367, 19.53], [5.958, 3.04, 22.135], [9.773, 3.044, 23.673], [7.333, 3.047, 23.603], [0.713, 10.045, 22.143], [9.774, 6.547, 23.667], [0.937, 8.342, 18.158], [0.688, 6.4, 16.122], [5.921, 1.332, 18.139], [1.015, 3.088, 20.102], [2.252, 4.764, 19.599], [7.633, 4.708, 19.418], [2.085, 6.547, 23.625], [4.529, 3.034, 23.671], [0.715, 3.046, 22.152], [10.199, 6.526, 18.281], [0.913, 4.776, 18.084], [10.098, 4.794, 21.858], [4.839, 3.097, 18.271], [2.121, 8.292, 21.663], [3.725, 8.16, 17.933], [6.071, 4.811, 18.12], [6.213, 3.039, 19.985], [7.37, 8.294, 21.658], [7.654, 8.229, 19.53], [10.096, 8.296, 21.852], [0.952, 3.186, 16.022], [2.124, 4.797, 21.67], [8.628, 8.295, 23.24], [3.377, 1.287, 23.248], [7.515, 1.207, 19.476], [0.935, 6.527, 19.992], [7.371, 4.802, 21.654], [2.138, 1.44, 19.486], [4.528, 10.037, 23.674], [7.153, 0.518, 14.284], [9.774, 10.045, 23.666], [8.624, 1.295, 23.237], [7.368, 1.295, 21.652], [0.951, 10.104, 19.989], [8.735, 6.475, 19.788], [10.097, 1.298, 21.853], [4.842, 1.288, 21.852], [3.418, 10.177, 19.463], [6.205, 6.53, 20.051], [4.847, 4.791, 21.861], [3.377, 8.287, 23.249], [3.201, 1.754, 17.691], [4.888, 6.502, 18.495], [8.625, 4.794, 23.24], [10.087, 10.002, 18.274], [5.959, 10.04, 22.141], [8.87, 5.017, 17.753], [5.466, 10.221, 16.302], [3.534, 4.898, 17.867], [2.121, 1.299, 21.664], [4.845, 8.288, 21.858], [8.983, 8.22, 17.939], [7.335, 6.546, 23.619], [3.518, 3.097, 19.795], [0.716, 6.545, 22.149], [5.964, 6.541, 22.146], [3.38, 4.788, 23.254], [6.998, 1.29, 16.105], [6.213, 8.11, 18.084], [8.742, 10.027, 19.861], [5.617, 2.91, 16.088], [5.388, 3.377, 13.445], [7.77, 7.196, 15.01], [0.236, 10.253, 16.223], [9.868, 3.243, 17.458], [8.249, 0.514, 17.618], [2.012, 4.854, 16.275], [1.735, 1.413, 16.238], [0.562, 8.348, 15.607], [3.642, 1.863, 14.926], [9.615, 1.3, 14.351], [8.676, 2.494, 15.926], [7.03, 10.421, 12.072], [8.638, 2.883, 19.168], [0.583, 1.386, 18.081], [5.335, 9.253, 14.502], [9.169, 0.228, 12.429], [3.461, 6.541, 19.89], [6.186, 9.951, 19.942]]}, "structure_after_r2SCAN": {"cell_angstrom": [10.5, 10.5, 29.0], "elements": "Si O O Si O O O O O O O O O O Si O O O O Si O Si O Si O O O Si O O Si O Si Si O O O O O Si O O Si Si Si Si Si O O O O O O Si Si O O O Si Si Si Si O O O O O O Si Si O O O O Hf O O Hf Hf O O Hf O O O O O Hf Hf O O Hf Hf O O Hf O O O O O Hf O O O Hf Hf Hf O O Hf O O O Hf O O O O O O O O Hf O Hf Hf Hf Hf O O O O O O O O Hf Hf Hf Hf O O O O Hg O Sc O Sc Sc Hg O Hg O Sc O O Hg O O O", "tags": "100111110011010010000000101011011001100100010100000110010011110011111001221221222221111112221121211121212221121212221122112211212111221212221111111111111111111111", "positions_angstrom": [[5.761, 5.336, 9.956], [6.033, 1.217, 6.361], [3.886, 8.082, 8.677], [1.974, 2.535, 11.371], [0.676, 1.638, 11.722], [0.955, 6.645, 11.896], [10.147, 0.272, 9.867], [7.355, 5.394, 10.299], [4.447, 2.524, 8.087], [1.002, 2.716, 5.324], [3.554, 4.455, 14.978], [5.885, 1.419, 11.501], [8.086, 0.843, 8.047], [1.496, 7.952, 9.794], [3.244, 1.565, 8.617], [6.092, 9.52, 7.893], [1.596, 4.102, 11.415], [9.304, 9.105, 8.096], [6.905, 5.936, 6.089], [1.547, 9.244, 5.928], [5.449, 5.414, 8.34], [9.769, 4.477, 8.557], [0.288, 3.91, 7.456], [2.596, 6.413, 6.051], [3.056, 2.183, 12.497], [10.462, 9.365, 5.649], [7.8, 9.839, 10.266], [6.982, 0.121, 7.063], [5.882, 8.31, 12.602], [5.246, 3.98, 10.741], [2.14, 1.703, 5.939], [9.553, 4.864, 11.799], [4.779, 8.023, 11.412], [4.805, 9.402, 8.864], [7.857, 9.764, 5.995], [8.978, 3.49, 9.586], [3.209, 7.979, 11.828], [8.753, 5.523, 7.866], [1.642, 5.239, 5.453], [4.526, 3.211, 14.763], [5.622, 3.816, 6.188], [9.032, 7.354, 6.032], [8.516, 5.862, 6.302], [5.914, 2.972, 11.874], [4.952, 2.414, 6.537], [10.468, 0.202, 11.448], [9.152, 8.893, 6.46], [4.192, 6.049, 6.031], [2.104, 0.169, 5.387], [2.278, 7.878, 5.346], [9.487, 4.816, 5.441], [2.664, 2.038, 10.014], [0.89, 9.391, 11.836], [5.515, 5.344, 6.704], [2.284, 7.912, 8.428], [5.147, 9.31, 10.452], [2.138, 6.531, 7.606], [2.01, 1.713, 7.575], [8.806, 10.278, 9.1], [1.651, 8.027, 11.383], [0.491, 5.267, 11.157], [8.341, 4.254, 10.908], [3.814, 0.082, 8.455], [1.738, 9.137, 7.531], [0.223, 5.376, 9.568], [7.519, 3.335, 11.926], [5.106, 6.621, 10.688], [1.61, 0.572, 14.186], [3.062, 0.97, 13.588], [0.465, 4.179, 5.866], [3.65, 2.209, 5.589], [3.993, 10.225, 13.169], [7.116, 9.909, 23.458], [1.868, 2.898, 23.475], [4.627, 9.856, 18.148], [1.869, 9.903, 23.463], [4.312, 6.395, 23.524], [2.103, 8.192, 19.422], [5.741, 2.898, 21.984], [9.556, 2.902, 23.521], [7.116, 2.906, 23.451], [0.496, 9.904, 21.991], [9.558, 6.405, 23.515], [0.624, 8.193, 18.051], [0.551, 6.262, 15.958], [5.838, 1.225, 17.958], [0.814, 2.936, 19.904], [2.06, 4.591, 19.448], [7.464, 4.585, 19.286], [1.868, 6.405, 23.474], [4.312, 2.893, 23.519], [0.498, 2.904, 22.0], [10.037, 6.339, 18.097], [0.754, 4.657, 17.905], [9.881, 4.653, 21.706], [4.748, 2.988, 18.133], [1.904, 8.151, 21.512], [3.456, 8.11, 17.818], [5.896, 4.74, 18.017], [6.014, 2.908, 19.814], [7.153, 8.152, 21.506], [7.387, 8.114, 19.413], [9.879, 8.154, 21.7], [0.976, 2.983, 15.968], [1.908, 4.656, 21.518], [8.411, 8.153, 23.088], [3.16, 1.146, 23.097], [7.345, 1.059, 19.368], [0.733, 6.356, 19.821], [7.154, 4.661, 21.502], [1.971, 1.221, 19.391], [4.311, 9.896, 23.522], [7.084, 0.365, 14.261], [9.557, 9.903, 23.514], [8.407, 1.153, 23.085], [7.151, 1.154, 21.5], [0.722, 9.966, 19.823], [8.535, 6.431, 19.559], [9.88, 1.156, 21.701], [4.625, 1.146, 21.7], [3.217, 9.948, 19.594], [5.991, 6.458, 19.881], [4.63, 4.649, 21.709], [3.16, 8.145, 23.097], [3.216, 1.107, 17.641], [4.657, 6.418, 18.354], [8.408, 4.653, 23.089], [9.93, 9.903, 18.089], [5.742, 9.899, 21.989], [8.719, 4.828, 17.648], [5.264, 10.149, 16.143], [3.366, 4.742, 17.709], [1.904, 1.158, 21.512], [4.628, 8.147, 21.706], [8.69, 8.059, 17.544], [7.118, 6.404, 23.468], [3.305, 2.898, 19.536], [0.499, 6.404, 21.997], [5.747, 6.399, 21.994], [3.163, 4.646, 23.102], [6.931, 1.283, 15.995], [5.938, 8.088, 17.924], [8.54, 9.823, 19.648], [5.556, 2.906, 16.027], [5.378, 3.27, 13.39], [7.399, 8.331, 15.931], [0.083, 10.113, 16.04], [9.848, 3.089, 17.424], [8.099, 0.33, 17.421], [1.91, 4.725, 16.085], [1.689, 1.157, 16.112], [0.558, 8.224, 15.491], [3.648, 1.806, 14.894], [9.515, 1.34, 14.203], [8.646, 2.393, 15.824], [6.996, 10.388, 11.946], [8.456, 2.718, 19.036], [0.455, 1.215, 17.929], [5.364, 9.088, 14.414], [9.15, 0.217, 12.419], [3.256, 6.392, 19.731], [5.952, 9.87, 19.779]]}, "run_times": ["melt and quench of 2 cells with the learned potential PET-MAD, 64 runs (162 atoms): 2,800 to 8,957 s each on 4 vCPUs (AMD EPYC, Intel Xeon).", "r²SCAN relaxation, 122 runs (162 atoms): 133 to 1,452 s each on 16 vCPUs (AMD EPYC, Intel Xeon).", "HSE06 single point, 2 runs (162 atoms): 422 to 810 s each on 16 vCPUs (AMD EPYC, Intel Xeon)."]}